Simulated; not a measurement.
{"material": "amorphous SiO₂/largely crystalline HfO₂ with an oxide layer of 75% Ge and 25% Po", "family": "dipole layers between amorphous silica and largely crystalline hafnia", "design": {"dopant": "Po", "codopant": "Ge", "share": 75}, "added_cations_1e14_per_cm2": {"Ge": 5.44, "Po": 1.81}, "method": "Learned potentials made this structure. NEP89 quenched the two films, and PET-MAD relaxed them, and then, with every mass set to 25 u, melted the middle of the stack at 5000 K, held it at 3200 K for 4.5 ps, cooled it to 1400 K in 9 ps and then to 100 K, and relaxed it. r²SCAN at 500 eV (PAW, Γ point, dipole correction) then relaxed it for up to 12 steps, towards 0.12 eV/Å. Atoms tagged 0 stayed where the potentials put them, and those tagged 2 moved as one body. The undoped stacks' and crystalline oxides' values were calculated beforehand in the DFT code, with the same PAW files. A threshold shift is the vacuum step of a blank, which is the same stack with a layer of HfO₂, less this stack's.", "check_against_measurements": "This method missed its check: for six elements, differences between mean shifts were 0.32 V off, where 0.25 was allowed and predicting no change gives 0.44. That supports a large change's direction, and not its size. The other quantities are unchecked. No measured shift was compared for Ge. No measured shift was compared for Po.", "limits": "There is no silicon channel, gate metal or fixed charge, and the layer was put at the interface by hand. The potentials have no explicit long-range electrostatics. PET-MAD's energies favour large dipoles more than r²SCAN's do, so it probably exaggerates differences between layers. The slab's free faces can set its gap. The melt's height is fixed by an assumed volume for each oxide, which the added thickness mostly repeats.", "note": "This is one small glass. Its step scatters from glass to glass by 0.6 to 1.2 V, depending on the layer, so only the mean of many is a prediction. A state's shares are as the DFT code divides it among the atoms, and another division would give other shares.", "zero_of_the_shifts": "The blank only adds HfO₂ to HfO₂, which should shift nothing, yet its vacuum step lies 0.26 ± 0.05 V from that of the stack with no layer, for an unknown cause. So the zero of these shifts is unsure by about that much, and those from the blank were mostly more negative than the measured ones.", "threshold_shift_of_all_cells_V": {"mean": -0.609, "standard_error": 0.074, "cells": 126, "mean_from_the_stack_with_no_layer": -0.348}, "r2SCAN": {"vacuum_step_hafnia_less_silica_eV": -2.71, "slab_gap_eV": 1.074, "highest_filled_state_shares": {"O": 0.95, "Si": 0.05, "Hf": 0.0, "Ge": 0.0, "Po": 0.0}, "lowest_empty_state_shares": {"O": 0.45, "Si": 0.01, "Hf": 0.05, "Ge": 0.01, "Po": 0.48}, "threshold_shift_V": 1.341, "largest_force_left_eV_per_angstrom": 0.357, "dopants": {"Ge": {"effective_coordination_number": 4.26, "oxygen_bond_angstrom": 1.778, "share_of_its_oxygens_on_Si": 0.32, "share_of_its_oxygens_on_Hf": 0.37}, "Po": {"effective_coordination_number": 3.63, "oxygen_bond_angstrom": 2.127, "share_of_its_oxygens_on_Si": 0.38, "share_of_its_oxygens_on_Hf": 0.75}}, "Si_O_Si_bridges": 43, "oxygens_on_one_Si": 11, "O_O_bonds": 0}, "structure_from_the_learned_potentials": {"cell_angstrom": [10.5, 10.5, 29.0], "elements": "O O Si O O O O Si Si O O Si O O O Si O O Si Si Si O O Si O O O Si O O Si Si O O O O O Si Si O O O Si Si O O Si O O Si O O O O O O O O O Si O Si Si O O O O Si Si O O Si Hf O O O Hf Hf O O O Hf O Hf O Hf Hf O O Hf Hf O O O O Hf O O O O Hf Hf O Hf Hf O O O O O O O O O Hf Hf Hf Hf O O O O O Hf O O Hf O O O O Hf O O O Hf Hf O O O Hf O O O O O O O O Ge O O O Ge O O Po O Ge O Ge O O Ge O O Po Ge", "tags": "100010111010110001101101111100110011101101010001000101011110010100001000112212121111212222222122211212122112112211121222122111111112122211221221111111111111111111111111", "positions_angstrom": [[9.599, 2.328, 10.934], [0.514, 7.755, 7.923], [7.578, 5.099, 5.962], [5.448, 2.96, 7.316], [0.401, 9.416, 13.87], [6.96, 9.418, 5.744], [9.186, 6.932, 12.263], [8.303, 3.248, 10.638], [2.583, 0.528, 9.405], [1.35, 4.02, 5.377], [3.017, 9.243, 13.122], [0.034, 3.964, 6.362], [1.116, 1.111, 9.742], [0.845, 1.437, 13.557], [3.249, 5.728, 5.608], [6.077, 6.374, 8.215], [7.47, 6.648, 5.388], [9.912, 6.455, 9.678], [9.903, 0.85, 10.214], [3.808, 7.034, 6.372], [5.467, 2.737, 10.946], [6.878, 3.39, 11.448], [5.039, 7.69, 5.543], [8.314, 8.638, 17.106], [0.963, 5.746, 11.676], [5.428, 10.378, 14.805], [6.018, 6.351, 9.832], [5.215, 6.681, 11.217], [6.71, 7.757, 7.648], [0.316, 5.029, 7.553], [7.166, 1.043, 9.471], [10.269, 0.261, 13.146], [4.504, 6.445, 7.746], [2.979, 3.756, 7.448], [7.728, 1.725, 16.463], [3.278, 10.413, 10.766], [8.923, 4.672, 11.074], [4.164, 3.02, 8.273], [9.892, 5.926, 11.194], [9.698, 8.398, 16.241], [4.05, 3.232, 5.125], [1.979, 5.956, 9.31], [5.555, 2.891, 5.709], [1.958, 9.295, 14.343], [9.461, 0.794, 8.556], [3.743, 1.508, 8.681], [9.966, 0.881, 7.026], [5.821, 1.26, 10.403], [0.534, 10.145, 6.714], [2.902, 4.169, 5.857], [2.411, 9.718, 8.453], [4.801, 8.258, 11.372], [6.595, 4.036, 5.197], [6.261, 6.196, 12.386], [0.008, 2.388, 6.749], [7.282, 8.571, 13.412], [4.605, 4.604, 14.608], [3.771, 5.881, 11.314], [2.225, 7.961, 11.003], [0.559, 6.25, 8.564], [9.084, 4.483, 5.796], [3.345, 9.015, 11.542], [1.488, 8.949, 7.367], [4.668, 3.579, 9.76], [8.576, 0.774, 6.216], [6.12, 1.372, 5.534], [6.996, 5.216, 7.497], [7.029, 0.372, 6.47], [2.27, 6.348, 10.858], [2.605, 8.134, 6.481], [6.599, 0.377, 8.095], [6.583, 7.89, 6.024], [1.893, 2.11, 18.475], [2.843, 9.168, 20.138], [6.496, 5.513, 23.867], [1.577, 0.265, 22.061], [4.48, 3.86, 19.796], [2.688, 9.012, 22.343], [0.481, 3.473, 18.711], [9.354, 3.763, 21.863], [1.847, 2.584, 16.314], [1.69, 5.324, 18.381], [6.986, 8.654, 16.245], [9.364, 3.998, 19.738], [4.053, 2.015, 23.832], [1.933, 9.228, 18.435], [0.101, 0.262, 23.448], [4.107, 0.266, 21.867], [9.302, 2.015, 23.823], [2.691, 2.015, 22.352], [7.938, 5.512, 22.339], [9.301, 5.518, 23.819], [6.497, 9.008, 23.868], [2.936, 2.002, 20.234], [1.245, 2.013, 23.875], [5.352, 0.259, 23.452], [4.104, 3.762, 21.868], [0.657, 0.513, 18.767], [9.685, 3.118, 15.09], [6.823, 3.76, 22.06], [4.372, 7.199, 19.676], [5.351, 7.26, 23.446], [1.965, 7.834, 15.157], [5.352, 3.761, 23.453], [7.94, 2.012, 22.345], [8.182, 5.544, 20.296], [2.923, 5.492, 20.18], [1.574, 3.763, 22.062], [5.51, 5.562, 19.909], [8.264, 8.967, 20.32], [9.351, 7.262, 21.856], [6.824, 0.261, 22.058], [0.133, 8.625, 19.226], [5.331, 8.958, 19.748], [6.938, 2.121, 18.22], [0.099, 3.763, 23.451], [4.174, 0.361, 16.242], [2.688, 5.514, 22.346], [1.243, 5.515, 23.869], [9.355, 0.266, 21.86], [4.991, 7.533, 14.808], [4.102, 7.26, 21.862], [6.496, 2.009, 23.872], [4.55, 0.284, 19.704], [8.486, 1.908, 19.79], [2.38, 10.456, 15.37], [9.416, 10.469, 19.627], [5.62, 2.087, 19.944], [2.804, 5.32, 16.434], [2.531, 7.211, 18.275], [3.081, 3.764, 18.338], [0.099, 7.262, 23.443], [5.083, 6.659, 17.689], [1.57, 7.263, 22.051], [4.054, 9.011, 23.818], [7.938, 9.012, 22.338], [3.688, 7.183, 16.21], [4.219, 2.301, 15.268], [6.822, 7.262, 22.05], [1.246, 9.01, 23.868], [9.27, 7.226, 19.794], [9.303, 9.013, 23.813], [4.052, 5.515, 23.823], [0.132, 5.717, 19.67], [5.55, 0.699, 17.82], [3.111, 0.498, 18.149], [8.129, 4.017, 18.166], [0.168, 5.816, 16.93], [4.631, 2.7, 12.376], [8.292, 2.028, 14.869], [10.336, 10.451, 11.588], [7.704, 2.636, 9.232], [8.127, 7.26, 18.056], [7.676, 6.877, 13.158], [6.984, 2.946, 14.141], [5.668, 3.734, 17.864], [6.755, 5.45, 17.312], [8.845, 0.682, 13.883], [6.165, 8.826, 14.713], [1.863, 3.965, 14.212], [0.839, 2.656, 14.772], [3.705, 8.984, 17.027], [8.228, 0.272, 10.405], [3.146, 3.878, 15.452], [8.202, 6.22, 14.738], [8.492, 10.012, 17.934], [10.326, 6.735, 15.209], [5.269, 3.086, 13.95]]}, "structure_after_r2SCAN": {"cell_angstrom": [10.5, 10.5, 29.0], "elements": "O O Si O O O O Si Si O O Si O O O Si O O Si Si Si O O Si O O O Si O O Si Si O O O O O Si Si O O O Si Si O O Si O O Si O O O O O O O O O Si O Si Si O O O O Si Si O O Si Hf O O O Hf Hf O O O Hf O Hf O Hf Hf O O Hf Hf O O O O Hf O O O O Hf Hf O Hf Hf O O O O O O O O O Hf Hf Hf Hf O O O O O Hf O O Hf O O O O Hf O O O Hf Hf O O O Hf O O O O O O O O Ge O O O Ge O O Po O Ge O Ge O O Ge O O Po Ge", "tags": "100010111010110001101101111100110011101101010001000101011110010100001000112212121111212222222122211212122112112211121222122111111112122211221221111111111111111111111111", "positions_angstrom": [[9.649, 2.297, 10.916], [0.514, 7.755, 7.923], [7.578, 5.099, 5.962], [5.448, 2.96, 7.316], [0.236, 9.5, 13.771], [6.96, 9.418, 5.744], [9.273, 6.76, 12.348], [8.331, 3.192, 10.619], [2.586, 0.532, 9.392], [1.35, 4.02, 5.377], [2.862, 9.271, 13.12], [0.034, 3.964, 6.362], [1.135, 1.151, 9.705], [0.89, 1.389, 13.255], [3.249, 5.728, 5.608], [6.077, 6.374, 8.215], [7.47, 6.648, 5.388], [9.945, 6.468, 9.712], [9.916, 0.834, 10.141], [3.808, 7.034, 6.372], [5.492, 2.774, 10.93], [6.942, 3.31, 11.492], [5.039, 7.69, 5.543], [8.051, 8.704, 16.718], [1.001, 5.618, 11.661], [5.329, 10.375, 14.2], [6.007, 6.392, 9.834], [5.183, 6.662, 11.207], [6.71, 7.757, 7.648], [0.316, 5.029, 7.553], [7.126, 1.04, 9.478], [10.216, 0.291, 12.898], [4.504, 6.445, 7.746], [2.979, 3.756, 7.448], [8.081, 1.699, 16.044], [3.247, 10.377, 10.763], [8.934, 4.629, 11.011], [4.164, 3.02, 8.273], [9.944, 5.836, 11.182], [9.436, 8.491, 15.836], [4.05, 3.232, 5.125], [1.99, 5.957, 9.287], [5.555, 2.891, 5.709], [1.76, 9.376, 14.291], [9.461, 0.794, 8.556], [3.743, 1.508, 8.681], [9.966, 0.881, 7.026], [5.78, 1.279, 10.41], [0.534, 10.145, 6.714], [2.902, 4.169, 5.857], [2.411, 9.718, 8.453], [4.745, 8.229, 11.461], [6.595, 4.036, 5.197], [6.231, 6.072, 12.338], [0.008, 2.388, 6.749], [7.341, 8.471, 13.14], [4.609, 4.694, 14.848], [3.766, 5.837, 11.298], [2.185, 7.898, 11.047], [0.559, 6.25, 8.564], [9.084, 4.483, 5.796], [3.275, 8.991, 11.554], [1.488, 8.949, 7.367], [4.706, 3.607, 9.741], [8.576, 0.774, 6.216], [6.12, 1.372, 5.534], [6.996, 5.216, 7.497], [7.029, 0.372, 6.47], [2.27, 6.291, 10.843], [2.605, 8.134, 6.481], [6.599, 0.377, 8.095], [6.583, 7.89, 6.024], [1.906, 2.027, 17.908], [2.97, 9.17, 19.558], [6.614, 5.446, 23.292], [1.694, 0.198, 21.486], [4.584, 3.709, 19.184], [2.806, 8.945, 21.768], [0.634, 3.483, 18.309], [9.471, 3.696, 21.287], [1.62, 2.601, 15.911], [1.697, 5.347, 18.06], [6.73, 8.788, 15.852], [9.435, 3.936, 19.216], [4.171, 1.948, 23.256], [2.041, 9.225, 17.799], [0.219, 0.194, 22.873], [4.224, 0.198, 21.292], [9.42, 1.947, 23.247], [2.808, 1.947, 21.777], [8.055, 5.445, 21.764], [9.418, 5.45, 23.243], [6.615, 8.941, 23.292], [2.996, 2.128, 19.635], [1.362, 1.946, 23.3], [5.47, 0.192, 22.877], [4.222, 3.695, 21.293], [0.707, 0.479, 18.168], [9.756, 3.374, 14.44], [6.941, 3.693, 21.485], [4.488, 7.114, 19.116], [5.469, 7.193, 22.87], [1.71, 7.935, 15.154], [5.469, 3.694, 22.878], [8.057, 1.945, 21.77], [8.259, 5.498, 19.701], [3.06, 5.331, 19.608], [1.692, 3.696, 21.487], [5.599, 5.435, 19.322], [8.415, 8.841, 19.77], [9.469, 7.194, 21.281], [6.942, 0.194, 21.483], [0.231, 8.63, 18.659], [5.491, 8.838, 19.181], [7.118, 1.946, 17.733], [0.217, 3.695, 22.876], [4.272, 0.295, 15.804], [2.805, 5.447, 21.77], [1.361, 5.448, 23.294], [9.473, 0.199, 21.285], [4.873, 7.521, 14.33], [4.22, 7.193, 21.286], [6.614, 1.942, 23.296], [4.682, 0.132, 19.181], [8.602, 1.86, 19.324], [2.218, 10.449, 15.405], [9.529, 10.365, 19.12], [5.724, 1.955, 19.439], [2.298, 5.436, 15.992], [2.626, 7.194, 17.873], [3.206, 3.72, 17.494], [0.216, 7.195, 22.868], [5.026, 6.482, 17.138], [1.688, 7.196, 21.476], [4.172, 8.943, 23.242], [8.055, 8.944, 21.762], [3.635, 7.055, 15.765], [4.178, 2.282, 15.084], [6.939, 7.195, 21.475], [1.363, 8.942, 23.292], [9.393, 7.129, 19.122], [9.421, 8.946, 23.238], [4.17, 5.448, 23.248], [0.261, 5.627, 19.454], [5.665, 0.606, 17.272], [3.247, 0.482, 17.708], [8.225, 3.944, 17.611], [-0.096, 6.174, 17.071], [4.63, 2.874, 12.346], [8.375, 2.251, 14.457], [10.356, 10.312, 11.393], [7.689, 2.626, 9.227], [7.937, 7.298, 17.607], [7.67, 6.75, 13.054], [6.924, 3.243, 14.251], [5.79, 3.522, 17.364], [6.751, 5.288, 16.789], [8.782, 0.872, 13.457], [6.048, 8.813, 14.232], [2.176, 3.891, 13.88], [0.908, 2.78, 14.249], [3.834, 8.889, 16.543], [8.199, 0.31, 10.414], [3.053, 3.846, 15.51], [8.095, 6.165, 14.696], [8.307, 10.08, 17.566], [10.227, 6.774, 15.17], [5.204, 3.253, 13.927]]}, "run_times": ["melt and quench of 2 cells with the learned potential PET-MAD, 64 runs (168 atoms): 3,401 to 5,595 s each on 4 vCPUs (AMD EPYC, Intel Xeon).", "r²SCAN relaxation, 128 runs (168 atoms): 415 to 2,333 s each on 16 vCPUs (AMD EPYC, Intel Xeon).", "HSE06 single point, 4 runs (168 atoms): 967 to 1,011 s each on 16 vCPUs (AMD EPYC)."]}